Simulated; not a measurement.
{"formula": "RbKSn2Bi2", "space_group": "P3m1", "property": "effective masses", "method": {"name": "r²SCAN+rVV10 without spin–orbit coupling or phonons, as the bare bands' conductivity masses, averaged over each edge's carriers at 300 K", "program": "The DFT code and BoltzTraP2 26.3.1", "known_error": "In our tests against HSE06 with spin–orbit coupling, r²SCAN's mean masses were 8% off for the electrons of 12 semiconductors and 13% off for the holes of nine, which were mostly too light."}, "notes": ["A carrier's mass is the harmonic mean over directions.", "The distance to the next band is the least at one k-point, among the states within 0.1 eV of the edge.", "Coordinates of k are in the reciprocal axes of the conventional cell.", "The remaining notes are on the crystal's structure and ground state.", "The ground state's two gaps alone don't show whether spin–orbit coupling has inverted the bands.", "Without spin–orbit coupling, the gap in r²SCAN+rVV10 of a compound of Pb, Bi or Po can be far wider than the real one, as it is in PbTe and Bi₂Te₃."], "caution": "Some of these results are doubtful; see the notes after them.", "structure": {"cell": {"a": 4.511, "c": 13.246}, "sites": [["Rb", "1a", 0, 0, 0], ["K", "1b", "1/3", "2/3", 0.4997], ["Sn", "1c", "2/3", "1/3", 0.3096], ["Sn", "1c", "2/3", "1/3", 0.7966], ["Bi", "1a", 0, 0, 0.6861], ["Bi", "1b", "1/3", "2/3", 0.1991]], "relaxed_in": "r²SCAN+rVV10", "starting_structure": "a calculated one from the Open Quantum Materials Database"}, "values": {"electron_mass_mₑ": 0.17, "electron_masses_by_direction_mₑ": {"in the ab plane": 0.19, "along c": 0.13}, "electron_density_of_states_mass_mₑ": 0.24, "effective_density_of_conduction_states_at_300_K_per_cm3": 2.9e+18, "conduction_bottom_at": "Γ", "distance_to_the_next_conduction_band_eV": 0.41, "hole_mass_mₑ": 0.2, "hole_masses_by_direction_mₑ": {"in the ab plane": 0.36, "along c": 0.11}, "hole_density_of_states_mass_mₑ": 0.68, "effective_density_of_valence_states_at_300_K_per_cm3": 1.4e+19, "valence_top_at": "near k = (0.04, 0.03, 0)", "distance_to_the_next_valence_band_eV": 0.53}, "ground_state": {"method": "r²SCAN+rVV10", "program": "dft", "energy_above_hull_meV_per_atom": 0, "magnetic_order": "none"}, "notes_on_the_results": {"notes": ["Spin–orbit coupling may invert these bands, which would make these masses false."]}, "run_times": {"this_property": ["r²SCAN+rVV10 single point with band energies, 2 runs (6 atoms, 144 k-points): 6 s (bands at 1 k-point) and 7 s (bands at 31 k-points) on 4 vCPUs (AMD EPYC).", "r²SCAN+rVV10 single point with band energies, 5 runs (6 atoms, 144 k-points): from 5 s (bands at 178 k-points) to 22 s (bands at 320 k-points) on 16 vCPUs, summing to 76 s.", "BoltzTraP2, band interpolation and Boltzmann transport (6 atoms, 3 bands, 484 irreducible k-points): 21 s on 4 vCPUs (AMD EPYC).", "Together these used 23 vCPU-minutes."]}}